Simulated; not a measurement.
{"formula": "KICl2", "space_group": "P2_1/c", "property": "relaxed structure and formation energy", "method": {"name": "r²SCAN+rVV10", "program": "dft"}, "notes": ["A learned potential took the relaxation's first steps, and DFT finished it. No distortion of lower symmetry was looked for, except any that an order of spins or orbitals brings, so the crystal may be unstable against one.", "The values with spin–orbit coupling rest on a further run, with no atom moved. All the others leave it out.", "The hull is built from a list of measured and predicted phases of these elements, in the same method. Most of those were relaxed by a learned potential and then loosely by DFT, which in a few left the potential's cell as it was.", "A label such as K1 counts that element's sites, in the structure's order.", "The formation energy is relative to bcc K, solid I₂ and Cl₂ molecules.", "The gap of a halide in r²SCAN+rVV10 is typically 25 to 35% too narrow, by our tests.", "With spin–orbit coupling a gap in r²SCAN+rVV10 is usually too narrow, so it needn't be nearer the real one than the gap without."], "caution": "Some of these results are doubtful; see the notes after them.", "values": {"formation_energy_eV_per_atom": -1.306, "energy_above_hull_meV_per_atom": 0, "cohesive_energy_eV_per_atom": 2.56, "band_gap_eV": 2.62, "gap_is_direct": false, "least_direct_gap_eV": 2.66, "density_g_per_cm3": 3.06, "volume_Å3_per_atom": 32.1, "magnetic_order": "none", "formation_energy_with_spin_orbit_eV_per_atom": -1.309, "band_gap_with_spin_orbit_eV": 2.48, "least_direct_gap_with_spin_orbit_eV": 2.54, "dimensions_of_bonding": 3, "is_polar": false, "nearest_neighbours_Å": {"I–Cl": 2.56, "K–Cl": 3.1}, "neighbours": {"K1": "6 Cl at 3.10 to 3.24 Å and 2 I at 3.58 and 3.72 Å [2 more I at 3.90 to 3.95 Å]", "K2": "6 Cl (3 at 3.13, 2 at 3.16 and 1 at 3.27 Å) and 3 I (1 at 3.80, 1 at 3.85 and 1 at 3.94 Å) [2 more I at 4.58 to 4.62 Å]", "I1": "2 Cl at 2.56 and 2.57 Å (179° apart) and 4 K at 3.58 to 3.94 Å", "I2": "2 Cl at 2.56 and 2.57 Å (177° apart) and 3 K (1 at 3.72, 1 at 3.85 and 1 at 3.95 Å)", "Cl1, Cl2, Cl3 and Cl4": "1 I at 2.56 to 2.57 Å and 3 K at 3.10 to 3.27 Å"}, "lowest_mixture_of_other_formulas": [{"formula": "KICl4", "space_group": "I4/mcm", "share_of_atoms": 0.5, "formation_energy_eV_per_atom": -1.054, "structure_is_from": "Alexandria"}, {"formula": "KCl", "space_group": "Fm-3m", "share_of_atoms": 0.333, "formation_energy_eV_per_atom": -2.288, "structure_is_from": "the Materials Project"}, {"formula": "I2", "share_of_atoms": 0.167}], "energy_above_that_mixture_meV_per_atom": -16}, "measured": ["Measured: volume 33.47 Å³/atom (diffraction)."], "structure": {"cell": {"a": 8.359, "b": 10.694, "c": 12.018, "beta": 107.04}, "sites": [["K", "4e", 0.0293, 0.1947, 0.4085], ["K", "4e", 0.4574, 0.066, 0.1899], ["I", "4e", 0.137, 0.5158, 0.3857], ["I", "4e", 0.2842, 0.5926, 0.9182], ["Cl", "4e", 0.0982, 0.1787, 0.1618], ["Cl", "4e", 0.2438, 0.0169, 0.5975], ["Cl", "4e", 0.3162, 0.6947, 0.7321], ["Cl", "4e", 0.3701, 0.1504, 0.9297]], "relaxed_in": "r²SCAN+rVV10", "before_relaxation": {"source": "a calculated one from the Materials Project", "space_group": "P2_1/c", "cell": {"a": 8.474, "b": 11.092, "c": 12.201, "beta": 107.71}, "sites": [["K", "4e", 0.031, 0.1996, 0.4122], ["K", "4e", 0.4598, 0.0529, 0.1913], ["I", "4e", 0.1306, 0.5177, 0.3842], ["I", "4e", 0.2843, 0.6, 0.9176], ["Cl", "4e", 0.1038, 0.1736, 0.1662], ["Cl", "4e", 0.2368, 0.0092, 0.5902], ["Cl", "4e", 0.3243, 0.7025, 0.7387], ["Cl", "4e", 0.3626, 0.1414, 0.9327]]}}, "notes_on_the_results": {"notes": ["Learned potentials relaxed some other structures of this formula and put them higher, and DFT didn't calculate them. The nearest is in space group R-3m, and is estimated to lie about 60 meV per atom higher.", "The relaxed crystal is itself among the listed phases, one from the Materials Project, and the Materials Project or the COD lists a sample in its space group.", "No moments survive from a start with parallel spins.", "The band gap is indirect, from the zone-boundary point k = (0.5, 0.5, 0) to a point near k = (0.24, 0, −0.52). The least direct gap lies at a point near k = (0.33, 0, −0.5). Here k is in the reciprocal axes of the conventional cell.", "Its band edges weren't searched for again with spin–orbit coupling, so its gap with that may be too wide."], "on_the_method": {"known_error": "On compounds with a large volume per atom in our tests, it missed measured formation enthalpies by 0.06 eV per atom and volumes by 1.7% on average. Its competing phases and elements may have used any of our builds. Put on one zero, their energies agreed within 0.13 meV per atom in nine of ten, but about one magnetic run in fifty ended in another state."}}, "run_times": {"relaxation_and_ground_state": ["The learned potential PET-MAD, first guess at the structure, which DFT may not use (32 atoms): 10 s on 4 vCPUs (Intel Xeon).", "r²SCAN+rVV10 single point, 2 runs (32 atoms): 16 s (40 k-points) and 21 s (12 k-points, spin-polarised) on 16 vCPUs (AMD EPYC).", "r²SCAN+rVV10 single point (32 atoms, 6 k-points): 28 s on 4 vCPUs (AMD EPYC).", "r²SCAN+rVV10 relaxation (32 atoms, 12 k-points, 6 steps): 21 s on 16 vCPUs (AMD EPYC).", "r²SCAN+rVV10 single point with band energies, 2 runs (32 atoms, 12 k-points): 35 s (bands at 46 k-points) and 45 s (bands at 57 k-points) on 16 vCPUs (AMD EPYC).", "r²SCAN+rVV10+SOC single point with band energies (32 atoms, 6 k-points, bands at 16 k-points): 45 s on 16 vCPUs (AMD EPYC).", "Together these used 51 vCPU-minutes."]}}